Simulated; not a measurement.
{"title": "On SrF₂(111), one Sr atom takes 1 NH₂ in exchange for the surface's halide", "sort": "ligand exchange", "process": "A model of a step in thermal atomic layer etching. Materials and reagents are varied systematically, so this pair needn't be a known or workable etch.", "surface": "SrF₂(111). The reacting atom is one of the top Sr atoms, chosen for its low coordination. It starts with 7 F as neighbours, of which no F is terminal.", "notation": "Each energy is that of its equation's right side less the left, so it's negative where energy is released. What isn't in square brackets is a gas.", "series": [{"series": "On fluorides and fluorinated surfaces, a metal atom takes 1 NH₂ in exchange for the surface's halide", "what_changes": "the surface", "here": "SrF₂(111)"}, {"series": "On the (111) face of a fluorite difluoride, a metal atom takes 1 NH₂ in exchange for the surface's halide", "what_changes": "the compound", "here": "SrF₂"}, {"series": "On SrF₂(111), one Sr atom takes 1 of an anionic ligand in exchange for the surface's halide", "what_changes": "the ligand", "here": "NH₂"}, {"series": "On SrF₂(111), one Sr atom takes one NH₂ after another", "what_changes": "their number", "here": 1}], "method": {"slab": "The slab was cut from the crystal, at r²SCAN+rVV10's lattice, as a stoichiometric and nonpolar one whose ending the learned potential PET-MAD chose. Both its sides were relaxed in r²SCAN+rVV10 before its lowest atoms were held. For this record DFT relaxed all but the 18 held atoms of the slab's 81 (Sr₂₇F₅₄), in a periodic cell of 12.23 by 12.23 Å at 60° (1.29 nm²) that is 27.5 Å high.", "dft": "Plane-wave PAW DFT in our DFT code, with a cutoff of 570 eV (around which the plane waves fade out), the Γ point alone, Gaussian smearing of 0.02 eV and a dipole correction. Each gas is one molecule in a box, at the same cutoff. Structures were converged on r²SCAN+rVV10's own forces, to 0.03 eV/Å unless a doubt says otherwise, by our optimiser, in which a learned potential only chooses the next point. Each energy is then a single point with a search for lower electronic states, magnetic ones included. The values in HSE06-D3(BJ), rev-vdW-DF2, RPBE and ωB97M-V are such single points on r²SCAN+rVV10's structures, and not those methods' own minima or saddles. RPBE has no dispersion term, so can put a state that dispersion binds, as it does a large adsorbed molecule, far too high.", "search": "Each changed surface was searched with the potential PET-MAD-S 1.6, learned from r²SCAN without spin, with D3(BJ) added, in 144 to 480 relaxations from random starts, short hot dynamics, ligands placed anew and hops of anions. Only forms in which every ligand is whole and bonded to the reacting atom, and no other metal atom has moved by over 1.6 Å, were counted. Those counts include a deeper search, from new starts and with more moves of anions, for the surface without its Sr atom and 2 F. The vacancy was also searched without the limit on moves, which gained 0.1 eV at most. Molecules' shapes and spins were searched with the learned potential OrbMol-v2. DFT relaxed the lowest one or few of each, and its own lowest is given. A lower form may exist.", "crystal": "The bulk crystal is SrF₂ in the space group Fm-3m, relaxed in r²SCAN+rVV10, with a 6×6×6 mesh of k-points."}, "known_errors": ["This sort missed our check against the temperatures at which chlorosilanes and TiCl₄ begin to etch fluoride powders, which tests only an order. Over 17 cases, the energy of an atom's whole removal from one flat face in r²SCAN+rVV10 put 28 of 38 like pairs (74%) in the measured order, where the mark was 75% and chance gives 50%. Those cases rest on seven slabs, and no other ligand or sort of surface was tested.", "A search with twice the effort and another seed led DFT to a form of one of the changed surfaces over 0.1 eV lower in 11 of 46 repeated cases (by up to 1.33 eV). Those repeats were made without any deeper search. On halides, slabs with 1.5 to 2.1 times the atoms changed 12 cases' energies by 0.076 eV on average (2.1% of their mean size), and by at most 0.22. VASP, on the same structures and where it found the same total moments, changed 26 cases' energies by 0.035 eV on average (1.3% of their mean size), and by at most 0.18. A finer k-mesh changed 24 cases' energies by 0.007 eV on average (0.2% of their mean size), and by at most 0.08.", "With two or more ligands on the atom, one search alone can miss a far lower form. ", "Molecules and crystals passed our check of the changes between like cases, against measured or tabulated enthalpies, which include the vibrations that these energies lack. r²SCAN+rVV10's mean errors, with their shares of the enthalpies' mean size, were 0.17 eV (5%) for 19 sublimations of halides, 0.10 eV (9%) for 13 gaseous dimers and adducts, 0.31 eV (33%) for 9 gas reactions that each exchange two to four F for Cl (half of it from InF₃ alone) and 0.33 eV (35%) for 4 reactions that form gaseous acetylacetonates. In the first two groups its values mostly lie above the enthalpies. On r²SCAN+rVV10's structures the four shares were 4, 8, 50 and 52% in HSE06-D3(BJ); 11, 10, 39 and 46% in rev-vdW-DF2; 43, 42, 41 and 53% in RPBE; 4, 5, 35 and 24% in ωB97M-V.", "Energies are electronic ones, extrapolated to no smearing, with no zero-point, thermal or entropy terms and no spin–orbit coupling. They hold for this slab and coverage, and the slab's size wasn't varied for this case.", "These are differences between minima. No barrier was calculated, nor any decomposition of the ligands, and each gas is the one written molecule, though some would condense or form larger ones."], "values": [{"quantity": "energy to take up the last ligand from its acid", "definition": "[the starting surface] + NH₃ → [the surface with 1 NH₂ on its Sr atom and 1 F fewer] + HF", "eV": {"r²SCAN+rVV10": 2.04, "HSE06-D3(BJ)": 1.93, "rev-vdW-DF2": 1.98, "RPBE": 2.05, "ωB97M-V": 1.99}, "agreement": "The 4 methods with dispersion agree on the sign, and span 0.11 eV, or 5% of r²SCAN+rVV10's value. RPBE, without dispersion, has the same sign as r²SCAN+rVV10."}, {"quantity": "energy for the atom to leave with its ligands", "definition": "[the surface with 1 NH₂ on its Sr atom and 1 F fewer] → [the surface without its Sr atom and 2 F] + SrF(NH₂)", "eV": {"r²SCAN+rVV10": 6.44, "HSE06-D3(BJ)": 6.34, "rev-vdW-DF2": 5.88, "RPBE": 4.65, "ωB97M-V": 6.54}, "agreement": "The 4 methods with dispersion agree on the sign, and span 0.66 eV, or 10% of r²SCAN+rVV10's value. RPBE, without dispersion, has the same sign as r²SCAN+rVV10."}, {"quantity": "energy for the atom to leave as its plain halide", "definition": "[the starting surface] → [the surface without its Sr atom and 2 F] + SrF₂", "eV": {"r²SCAN+rVV10": 6.8, "HSE06-D3(BJ)": 6.65, "rev-vdW-DF2": 6.22, "RPBE": 5.05, "ωB97M-V": 6.88}, "agreement": "The 4 methods with dispersion agree on the sign, and span 0.66 eV, or 10% of r²SCAN+rVV10's value. RPBE, without dispersion, has the same sign as r²SCAN+rVV10."}, {"quantity": "energy of the whole removal from this site", "definition": "[the starting surface] + NH₃ → [the surface without its Sr atom and 2 F] + SrF(NH₂) + HF", "eV": {"r²SCAN+rVV10": 8.48, "HSE06-D3(BJ)": 8.27, "rev-vdW-DF2": 7.86, "RPBE": 6.69, "ωB97M-V": 8.52}, "agreement": "The 4 methods with dispersion agree on the sign, and span 0.66 eV, or 8% of r²SCAN+rVV10's value. RPBE, without dispersion, has the same sign as r²SCAN+rVV10."}, {"quantity": "energy of the whole removal from the bulk crystal", "definition": "[one Sr atom's share of the bulk crystal] + NH₃ → SrF(NH₂) + HF", "eV": {"r²SCAN+rVV10": 6.32, "HSE06-D3(BJ)": 6.2, "rev-vdW-DF2": 5.84, "RPBE": 4.93, "ωB97M-V": 6.28}, "agreement": "The 4 methods with dispersion agree on the sign, and span 0.48 eV, or 8% of r²SCAN+rVV10's value. RPBE, without dispersion, has the same sign as r²SCAN+rVV10."}], "states": {"about": "All of these are r²SCAN+rVV10's, unless a key names another method. An atom's number is its place in the cell, and a bonded neighbour is any atom within about 1.3 times the sum of the covalent radii. A slab's gap and edges are those of the whole thin slab at its k-points, surface states and underside included, so they aren't the material's own. Where a molecule has no bound empty level, its LUMO is a state of its box. The dipole is the whole cell's, and is positive where its positive end is on top. Numbers differ from state to state. Positions are those of the reacting atom, its ligands and their bonded neighbours, or of the atoms around a vacancy, with the vacuum along +z.", "each": [{"state": "the starting surface", "formula": "Sr₂₇F₅₄", "bonded_neighbours_Å": {"Sr21": "F45 2.47, F70 2.49, F71 2.49, F65 2.49, F43 2.50, F63 2.50, F44 2.50"}, "bonds_that_tie_it_to_the_surface_Å": {"Sr21": [2.47, 2.49, 2.49, 2.49, 2.5, 2.5, 2.5]}, "bader_charges_e": {"Sr21": 1.72}, "gap_eV": {"r²SCAN+rVV10": 7.2, "HSE06-D3(BJ)": 8.32}, "band_edges_from_the_vacuum_eV": {"r²SCAN+rVV10": {"highest_filled": -8.15, "lowest_empty": -0.95}, "HSE06-D3(BJ)": {"highest_filled": -9.22, "lowest_empty": -0.9}}, "dipole_e_Å": 0.0, "positions_Å": "Sr21 10.19 3.53 13.45; F43 10.19 1.17 12.61; F44 12.23 4.70 12.61; F45 10.19 3.53 10.98; F63 8.15 4.70 12.61; F65 12.23 2.35 14.26; F70 10.19 5.88 14.25; F71 8.15 2.35 14.26"}, {"state": "the surface with 1 NH₂ on its Sr atom and 1 F fewer", "formula": "Sr₂₇NH₂F₅₃", "other_starts_relaxed_by_dft_lie_higher_by_eV": [0.0], "bonded_neighbours_Å": {"Sr21": "F65 2.47, F43 2.48, F45 2.49, F44 2.49, F70 2.49, F63 2.51, N81 2.69"}, "bonds_that_tie_it_to_the_surface_Å": {"Sr21": [2.47, 2.48, 2.49, 2.49, 2.49, 2.51]}, "ligands'_bonds_to_metal_atoms_Å": ["NH₂: N81–Sr19 2.70, N81–Sr21 2.69, N81–Sr24 2.75"], "rise_from_its_starting_place_Å": 0.01, "bader_charges_e": {"Sr21": 1.7, "N81": -1.37, "sum over the ligands": -0.81}, "gap_eV": {"r²SCAN+rVV10": 4.3, "HSE06-D3(BJ)": 5.03}, "band_edges_from_the_vacuum_eV": {"r²SCAN+rVV10": {"highest_filled": -5.28, "lowest_empty": -0.97}, "HSE06-D3(BJ)": {"highest_filled": -5.96, "lowest_empty": -0.93}}, "dipole_e_Å": 0.02, "positions_Å": "Sr19 6.07 3.52 13.45; Sr21 10.24 3.52 13.46; Sr24 8.15 0.03 13.46; F43 10.18 1.19 12.60; F44 12.25 4.72 12.60; F45 10.20 3.53 10.97; F63 8.15 4.65 12.64; F65 12.26 2.34 14.25; F70 10.19 5.88 14.26; N81 8.15 2.44 14.78; H82 8.16 3.35 15.25; H83 8.15 1.83 15.60"}, {"state": "NH₃", "formula": "NH₃", "bonded_neighbours_Å": {"H1": "N2 1.01"}, "bader_charges_e": {"H1": 0.35, "N2": -1.05}}, {"state": "HF", "formula": "HF", "bonded_neighbours_Å": {"H1": "F2 0.92"}, "bader_charges_e": {"H1": 0.72, "F2": -0.72}}, {"state": "the surface without its Sr atom and 2 F", "formula": "Sr₂₆F₅₂", "other_starts_relaxed_by_dft_lie_higher_by_eV": [0.28, 0.48], "bonded_neighbours_Å": {"F62": "Sr20 2.35, Sr19 2.44, Sr18 2.46", "F42": "Sr26 2.36, Sr23 2.44, Sr8 2.46", "F43": "Sr21 2.41, Sr24 2.41, Sr9 2.51", "F44": "Sr9 2.38, Sr18 2.38, Sr8 2.38", "F68": "Sr19 2.34, Sr23 2.34", "Sr20": "F62 2.35, F50 2.39, F51 2.41, F69 2.43, F52 2.46, F65 2.49", "Sr26": "F42 2.36, F50 2.38, F53 2.41, F63 2.43, F56 2.46, F65 2.48", "Sr24": "F58 2.36, F61 2.40, F43 2.41, F67 2.44, F56 2.46, F64 2.47"}, "gap_eV": {"r²SCAN+rVV10": 5.98, "HSE06-D3(BJ)": 7.01}, "dipole_e_Å": 0.24, "positions_Å": "Sr20 8.00 7.05 13.36; Sr24 8.29 14.25 13.37; Sr26 6.03 10.44 13.36; F42 4.12 11.61 12.62; F43 6.28 15.40 12.67; F44 10.20 3.54 10.73; F62 8.04 4.81 12.62; F68 7.66 2.07 14.63"}, {"state": "SrF(NH₂)", "formula": "SrNH₂F", "bonded_neighbours_Å": {"Sr1": "F2 2.11, N3 2.29"}, "bader_charges_e": {"Sr1": 1.63, "F2": -0.84, "N3": -1.41}, "homo_lumo_gap_eV": {"r²SCAN+rVV10": 3.0, "HSE06-D3(BJ)": 3.25}, "positions_Å": "Sr1 9.28 7.57 7.64; F2 10.58 8.94 8.60; N3 7.01 7.69 7.83; H4 6.49 8.37 8.37; H5 6.28 7.10 7.42"}, {"state": "SrF₂", "formula": "SrF₂", "bonded_neighbours_Å": {"Sr1": "F3 2.11, F2 2.11"}, "bader_charges_e": {"Sr1": 1.68, "F3": -0.84}}]}, "run_times": ["r²SCAN+rVV10 relaxation in our DFT code, with the learned potential PET-MAD choosing the steps, 9 runs (78 to 83 atoms): 25 to 84 s each on 16 vCPUs (AMD EPYC, Intel Xeon).", "r²SCAN+rVV10 single point in our DFT code, with a search for lower electronic states, 9 runs (78 to 83 atoms): 33 to 178 s each on 16 vCPUs (AMD EPYC, Intel Xeon).", "search for low forms with the learned potential PET-MAD and D3(BJ), 5 runs (78 to 83 atoms): 914 to 2,594 s each on 16 vCPUs (AMD EPYC, Intel Xeon).", "search for low forms with the learned potential PET-MAD and D3(BJ) (81 atoms): 1,567 s on 32 vCPUs (AMD EPYC).", "rev-vdW-DF2 single point in our DFT code, with a search for lower electronic states, 4 runs (78 to 83 atoms): 29 to 48 s each on 16 vCPUs (AMD EPYC).", "RPBE single point in our DFT code, with a search for lower electronic states, 4 runs (78 to 83 atoms): 20 to 79 s each on 16 vCPUs (AMD EPYC, Intel Xeon).", "HSE06-D3(BJ) single point in our DFT code, with a search for lower electronic states, 3 runs (78 to 81 atoms): 13 to 14 s each on one H200.", "ωB97M-V single point in our DFT code, with a search for lower electronic states, 2 runs (78 to 81 atoms): 20 to 23 s each on one H200.", "HSE06-D3(BJ) single point in our DFT code, with a search for lower electronic states (83 atoms): 15 s on one H100.", "ωB97M-V single point in our DFT code, with a search for lower electronic states, 2 runs (78 to 83 atoms): 22 to 32 s each on one H100.", "search for a molecule's low forms with the learned potential OrbMol-v2, 4 runs (2 to 5 atoms): 8 to 19 s each on 8 vCPUs (AMD EPYC).", "r²SCAN+rVV10 relaxation of a molecule in our DFT code, with the learned potential OrbMol-v2 choosing the steps, 4 runs (2 to 5 atoms): 12 to 30 s each on 16 vCPUs (AMD EPYC, Intel Xeon).", "r²SCAN+rVV10 single point of a molecule in our DFT code, with a search for lower electronic states, 4 runs (2 to 5 atoms): 29 to 81 s each on 8 vCPUs (AMD EPYC, Intel Xeon).", "rev-vdW-DF2 single point of a molecule in our DFT code, with a search for lower electronic states, 4 runs (2 to 5 atoms): 18 to 50 s each on 8 vCPUs (AMD EPYC, Intel Xeon).", "RPBE single point of a molecule in our DFT code, with a search for lower electronic states, 4 runs (2 to 5 atoms): 9 to 33 s each on 8 vCPUs (AMD EPYC, Intel Xeon).", "HSE06-D3(BJ) single point of a molecule in our DFT code, with a search for lower electronic states, 4 runs (2 to 5 atoms): 19 to 57 s each on 8 vCPUs (AMD EPYC, Intel Xeon).", "ωB97M-V single point of a molecule in our DFT code, with a search for lower electronic states, 3 runs (2 to 4 atoms): 66 to 191 s each on 8 vCPUs (AMD EPYC, Intel Xeon).", "a run of our DFT code that needed more memory (5 atoms): 107 s on 8 vCPUs (Intel Xeon).", "ωB97M-V single point of a molecule in our DFT code, with a search for lower electronic states (5 atoms): 16 s on one H100.", "r²SCAN+rVV10 single point of the bulk crystal in our DFT code, with a search for lower electronic states (3 atoms): 4 s on 16 vCPUs (AMD EPYC).", "rev-vdW-DF2 single point of the bulk crystal in our DFT code, with a search for lower electronic states (3 atoms): 4 s on 16 vCPUs (AMD EPYC).", "RPBE single point of the bulk crystal in our DFT code, with a search for lower electronic states (3 atoms): 3 s on 16 vCPUs (AMD EPYC).", "HSE06-D3(BJ) single point of the bulk crystal in our DFT code, with a search for lower electronic states (3 atoms): 30 s on 16 vCPUs (AMD EPYC).", "ωB97M-V single point of the bulk crystal in our DFT code, with a search for lower electronic states (3 atoms): 18 s on one H200."]}